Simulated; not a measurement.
{"formula": "Sr3CeNp2N6", "space_group": "C2/m", "property": "effective masses", "method": {"name": "r²SCAN without spin–orbit coupling or phonons, as the bare bands' conductivity masses, averaged over each edge's carriers at 300 K", "program": "The DFT code and BoltzTraP2 26.3.1"}, "notes": ["A carrier's mass is the harmonic mean over directions.", "The distance to the next band is the least at one k-point, among the states within 0.1 eV of the edge.", "The masses are averaged over magnetic domains.", "The moments are held in their order, which a real crystal may have lost at 300 K. Another order, even of nearly the same energy, can halve or double a heavy mass.", "In reality an actinide's 5f bands are much changed by spin–orbit coupling and by correlation, which are left out, so the figures for any edge that is made of them are only a rough guide.", "The remaining notes are on the crystal's structure and ground state.", "A partly filled 5f shell has several states in r²SCAN, and a calculation can end in one that is up to 0.1 eV per atom above the lowest, with another gap and another ranking of the magnetic orders.", "The ground state's moments on neptunium are the spins alone, without the orbital moments that spin–orbit coupling brings. The real moments on neptunium, and their order, may be quite different, or they may vanish.", "r²SCAN puts the filled 5f levels of neptunium too high and the empty ones too low, so the real gap may be much wider than r²SCAN's.", "The ground state's two gaps alone don't show whether spin–orbit coupling has inverted the bands.", "With spin–orbit coupling a gap in r²SCAN is usually too narrow, unless the bands are inverted, so it needn't be nearer the real one than the gap without.", "r²SCAN can choose the wrong magnetic order, or give one to a crystal that really has none."], "caution": "Some of these results are doubtful; see the notes after them.", "structure": {"cell": {"a": 15.858, "b": 3.615, "c": 7.286, "beta": 103.98}, "sites": [["Sr", "2a", 0, 0, 0], ["Sr", "4i", 0.3333, 0, 0.6668], ["Ce", "2c", 0, 0, 0.5], ["Np", "4i", 0.3331, 0, 0.1664], ["N", "4i", 0.1584, 0, 0.6114], ["N", "4i", 0.1775, 0, 0.058], ["N", "4i", 0.488, 0, 0.2708]], "relaxed_in": "r²SCAN", "starting_structure": "a calculated one from the Alexandria database"}, "values": {"electron_mass_mₑ": 1.3, "electron_masses_by_direction_mₑ": {"along b": 1.1, "normal to the ab plane": 1.2, "along a": 1.8}, "electron_density_of_states_mass_mₑ": 1.5, "effective_density_of_conduction_states_at_300_K_per_cm3": 4.8e+19, "distance_to_the_next_conduction_band_of_its_spin_eV": 0.0, "hole_mass_mₑ": 3.2, "hole_masses_by_direction_mₑ": {"at 20° from [101]": 2.6, "along b": 2.9, "at 22° from [10−1]": 4.8}, "hole_density_of_states_mass_mₑ": 2.4, "effective_density_of_valence_states_at_300_K_per_cm3": 9.1e+19, "distance_to_the_next_valence_band_of_its_spin_eV": 0.03}, "ground_state": {"method": "r²SCAN", "program": "dft", "energy_above_hull_meV_per_atom": 3, "magnetic_order": "antiferromagnetic"}, "notes_on_the_results": {"notes": ["The gap of these bands, 0.37 eV, is well under HSE06's, 1.19, so their edges may be other states than the real ones, or have other shapes.", "The conduction band may be cerium's 4f, which r²SCAN misplaces.", "The magnetic cell is twice as large as the crystal's primitive cell. That folds the bands, so the next band can be the same one, brought from another wavevector.", "The remaining notes are on the crystal's structure and ground state.", "Against the structure on which the magnetic orders were first compared, the lowest one's relaxation shifts atoms by up to 0.05 Å."], "on_the_method": {"known_error": "We have no test on magnets or on bands as narrow as its holes', whose masses depend strongly on the functional, and whose real carriers often hop as small polarons."}}, "run_times": {"this_property": ["r²SCAN single point with band energies, with its SCF unconverged, 5 runs (24 atoms, 96 k-points, spin-polarised): from 1.9 min (bands at 295 k-points) to 3.0 min (bands at 267 k-points) on 16 vCPUs (AMD EPYC), summing to 12 min.", "r²SCAN single point with band energies, 5 runs (24 atoms, 96 k-points, spin-polarised): from 13 min (bands at 74 k-points) to 27 min (bands at 320 k-points) on 16 vCPUs, summing to 85 min.", "BoltzTraP2, band interpolation and Boltzmann transport (24 atoms, 30 bands, 604 irreducible k-points): 17 s on 4 vCPUs (AMD EPYC).", "Together these used 26 vCPU-hours."]}}